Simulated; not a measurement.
{"formula": "Pd2OF3", "space_group": "Pm", "property": "dielectric response", "method": {"name": "PBEsol+U (U = 3.5 eV on Pd) perturbation theory, at 0 K, in its magnetic order", "program": "dft", "known_error": "In our tests of PBEsol on magnetic insulators, nearly all with a U, the electronic permittivity was typically 17% above the measured one (17 crystals, whose mean errors ran from 5 to 40%), and the static one typically 15% off, mostly too high, and at worst by about 43% (19, many measured at room temperature), but no tested crystal had a moment on a 4d or 5d metal."}, "notes": ["HSE06, or a U, can also open a gap in a crystal that is really a metal, and an insulator's response then doesn't apply to it.", "The indices and the reflectance, at normal incidence, hold well below the gap and above the vibrations, and the polarisability is by Clausius and Mossotti's relation. A single permittivity is a mean over directions, and the single index and the reflectance follow from the mean electronic permittivity. The principal indices are listed lowest first, and the birefringence is their spread.", "Tensors have x along a and y in the plane of a and b, and a Born tensor is that of the atom at its site's listed position, with a row for each direction of the field. An element's sites are numbered in the structure's order.", "The listed frequencies are harmonic, at Γ and transverse, with each degenerate set given once. Stability away from Γ wasn't calculated.", "The static permittivity is for a cell that keeps its shape, so it leaves out any part from a piezoelectric strain.", "The remaining notes are on the crystal's structure and ground state.", "Without a U, r²SCAN can turn an insulating oxide or halide with moments into a metal.", "r²SCAN can give a metal moments that are too large, or that the real one lacks, and can choose the wrong order."], "caution": "Some of these results are doubtful; see the notes after them.", "structure": {"cell": {"a": 4.905, "b": 3.14, "c": 5.038, "beta": 95.04}, "sites": [["Pd", "1a", 0, 0, 0], ["Pd", "1b", 0.4685, 0.5, 0.4703], ["O", "1a", 0.2393, 0, 0.3447], ["F", "1a", 0.713, 0, 0.6449], ["F", "1b", 0.2241, 0.5, 0.8239], ["F", "1b", 0.7553, 0.5, 0.1593]], "relaxed_in": "r²SCAN", "starting_structure": "a calculated one from the Open Quantum Materials Database"}, "values": {"static_permittivity": 12.6, "electronic_permittivity": 9.63, "ionic_permittivity": 2.96, "refractive_index": 3.1, "principal_refractive_indices": [2.917, 3.033, 3.345], "birefringence": 0.428, "reflectance_below_the_gap": 0.263, "electronic_polarisability_Å3_per_formula_unit": 13.6, "static_permittivity_tensor": [[12.0, 0, 0.6], [0, 13.0, 0], [0.6, 0, 12.8]], "electronic_permittivity_tensor": [[9.49, 0, 1.29], [0, 9.2, 0], [1.29, 0, 10.2]], "born_charges_e": [{"site": "Pd1", "mean": 2.28, "tensor": [[2.31, 0, -0.19], [0, 2.62, 0], [0.01, 0, 1.92]]}, {"site": "Pd2", "mean": 2.52, "tensor": [[1.73, 0, -1.47], [0, 4.35, 0], [-0.72, 0, 1.48]]}, {"site": "O", "mean": -0.87, "tensor": [[-0.3, 0, 0.39], [0, -2.42, 0], [-0.15, 0, 0.1]]}, {"site": "F1", "mean": -1.35, "tensor": [[-1.08, 0, -0.49], [0, -2.16, 0], [-0.86, 0, -0.81]]}, {"site": "F2", "mean": -1.33, "tensor": [[-1.28, 0, 0.91], [0, -1.21, 0], [0.89, 0, -1.49]]}, {"site": "F3", "mean": -1.25, "tensor": [[-1.38, 0, 0.87], [0, -1.17, 0], [0.83, 0, -1.2]]}], "infrared_active_frequencies_cm-1": [113, 130, 161, 201, 206, 212, 264, 312, 322, 350, 362, 380, 390, 485, 621], "permittivity_that_each_adds": [0.0, 0.02, 0.01, 0.09, 0.38, 0.13, 0.05, 0.45, 0.07, 0.04, 0.03, 0.86, 0.15, 0.68, 0.01], "other_optical_frequencies_cm-1": [], "highest_polar_longitudinal_frequency_cm-1": 622}, "ground_state": {"method": "r²SCAN", "program": "dft", "energy_above_hull_meV_per_atom": 72, "magnetic_order": "antiferromagnetic"}, "notes_on_the_results": {"notes": ["Those differ slightly, which adds to the error of any difference between the runs, and can by itself fail a check.", "In r²SCAN the gap is under 0.3 eV, so the crystal was relaxed again in PBEsol+U, with a U of 3.5 eV on Pd. These results are for that crystal, and the structure that is given is the one from which it began. The new cell is 0.7% smaller, and its gap on the k-mesh is 0.47 eV.", "The k-mesh may be coarse for the vibrations. It wasn't refined further, since a small error in their forces would change the static permittivity by under 4%.", "The least direct gap is only 0.76 eV in PBEsol+U, whose gaps are usually too narrow, so the electronic permittivity and the figures that grow with it may be too large. In our tests r²SCAN's ε∞ was 7% above measurement in GaAs, but 29% in Cu₂O, whose band edge has d states.", "Of the 2.96 that the ions add to the mean permittivity, 0.86 comes from the vibration at 380 cm⁻¹ (kinetic energy 82% F and 18% Pd), 0.68 from that at 485 cm⁻¹ (66% O, 18% Pd and 15% F) and 0.45 from that at 312 cm⁻¹ (75% F, 14% Pd and 11% O). The lowest vibration that adds 0.1 or more is at 206 cm⁻¹ (73% Pd and 23% F), and adds 0.38. The polar vibrations' mean frequency, weighted by what each adds and taken over inverse squares, is 311 cm⁻¹. That leaves out those under 201 cm⁻¹, which together add only 0.03.", "The lowest optical vibration's kinetic energy is 81% Pd and 15% F, and the highest one's 87% O and 11% Pd.", "The crystal has no gap in r²SCAN, and a separate run found one of 0.83 eV in HSE06.", "With so narrow a gap the electronic permittivity can be far off."]}, "run_times": {"this_property": ["PBEsol+U single point, 12 runs (12 atoms, spin-polarised): from 9 s (60 k-points) to 49 s (252 k-points) on 4 vCPUs (Intel Xeon), summing to 3.7 min.", "PBEsol+U search for the lowest filling of the orbitals, 2 runs (12 atoms, 20 k-points, spin-polarised, light settings): 8 to 13 s each on 4 vCPUs (Intel Xeon).", "PBEsol+U single point, 2 runs (12 atoms, spin-polarised): 13 s (36 k-points, light settings) and 16 s (60 k-points) on 4 vCPUs (Intel Xeon).", "PBEsol+U relaxation (12 atoms, 126 k-points, spin-polarised, 8 steps): 16 s on 16 vCPUs (AMD EPYC).", "PBEsol+U single point with band energies, 2 runs (12 atoms, 252 k-points, spin-polarised): 14 s (bands at 41 k-points) and 18 s (bands at 228 k-points) on 16 vCPUs (AMD EPYC).", "PBEsol+U DFPT Γ-point phonons, permittivity and Born charges with their ground state (12 atoms, 252 k-points, further k-points of its own for the field's response, spin-polarised): 2.1 min on 16 vCPUs (AMD EPYC).", "Together these used 65 vCPU-minutes."]}}